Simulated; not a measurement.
{"reaction": "W(NtBu)2(OH)2 → W(NtBu)2(OH) + OH", "what": "Loss of OH from bis(tert-butylimido)dihydroxotungsten as a radical, in the gas", "ligands": {"NtBu": "tert-butylimido", "OH": "hydroxo"}, "about": "Each species is calculated as one uncharged molecule in vacuum, in its lowest form found, whatever its form in a real solid, liquid or vapour. Molecules are chosen to fill series, and some have never been made.", "series": ["Loss of X from W(NtBu)2X2 as a radical, in the gas"], "method": {"program": "The DFT code, in Gaussian basis sets, with all electrons and scalar relativity (X2C).", "structures": "Shapes, conformers and spins were searched with the learned potential OrbMol-v2. The lowest few of each spin were then relaxed in PBE0-D3(BJ), which also gave the harmonic vibrations. That used x2c-TZVPPall on C and H, and the energies' basis on other atoms.", "energies": "Single points on those structures, each with a search for lower electronic states, in x2c-TZVPPall (quadruple zeta from K on) with added diffuse functions, and with no counterpoise correction. Open shells are unrestricted, and so is a singlet where that lowers it. Each species has the spin that is lowest in ωB97M-V, which is the main method. ωB97M(2) is a double hybrid. Its second-order term can fail badly for a partly filled d shell, above all in the first row.", "CCSD(T)": "On restricted Hartree–Fock orbitals, in x2c-TZVPPall, plus MP2's change on going to x2c-QZVPPall with added diffuse functions. Hf to Hg instead have cc-pwCVTZ-PP and cc-pwCVQZ-PP, with core potentials. The valence is correlated, with any shells just under it, and the rest is frozen. It isn't extrapolated to a complete basis.", "thermal_terms": "An ideal gas at 1 bar, of rigid rotors with PBE0-D3(BJ)'s unscaled harmonic vibrations. The entropy of modes under about 100 cm⁻¹ is damped by Grimme's formula. Only one conformer counts, so entropies and free energies of floppy molecules are rough. All the methods share these terms, and the spin–orbit shift.", "charges_and_bond_orders": "Intrinsic charges and spin populations come from the DFT code's own form of intrinsic atomic orbitals, and bond orders are Wiberg–Mayer indices in similar orbitals.", "spin_orbit_coupling": "Its shift is that of self-consistent two-component PBE0, in a triple-zeta basis with spin–orbit core potentials on heavy atoms. A light degenerate radical has its first-order lowering instead, and a free F, Cl or Br atom has its hydride's shift plus that lowering (an atom's from the DFT code's built-in PBE atom)."}, "check_against_measurements": "This reaction counts as unchecked, as the check had too few cases like it. On 30 measured transition metals' bond enthalpies (nearly all to F, Cl or methyl, and none of them to Zr or Hf), ωB97M-V is off by a mean of 18 kJ/mol (4.8%), and passes the marks that were set beforehand.", "check_of_the_search": "Of 139 random reactions that were searched again, with 2.5 times the effort and other random starts, 0 of 263 species and 2 of 32 saddles came out over 4 kJ/mol lower. The largest fall in a barrier was 41 kJ/mol (13%). The reaction enthalpies moved by a mean of 0.1 kJ/mol (0.04%). That leaves out 1 whose repeat hadn't ended.", "products_less_reactants": {"enthalpy_at_298_K_kJ_per_mol": {"ωB97M-V": 463.1, "PBE0-D3(BJ)": 461.8, "r²SCAN-D4": 468.8, "ωB97M(2)": 472.3, "CCSD(T)": 467.1}, "agreement": "The 5 values agree on its sign. They span 10 kJ/mol, or 2% of ωB97M-V's.", "its_parts_kJ_per_mol": {"ωB97M-V electronic energy": 474.8, "spin–orbit shift": -1.6, "PBE0-D3(BJ) zero-point energy": -15.5, "heating to 298 K": 5.4}, "PBE0-D3(BJ)_entropy_at_298_K_J_per_mol_K": 177, "ωB97M-V_Gibbs_energy_at_1_bar_kJ_per_mol": {"298 K": 410, "500 K": 375, "700 K": 340}, "D3(BJ)_dispersion's_part_of_PBE0's_value_kJ_per_mol": 8.0}, "the_broken_bond_in_PBE0-D3(BJ)": {"ligand": "OH", "distances_Å": {"W–O": 1.907}, "bond_order": 0.84, "relaxed_force_constant_N_per_m": 391, "ligand's_intrinsic_charge_e": -0.4, "ligand's_Bader_charge_e": -0.59, "electronic_energy_to_part_the_unrelaxed_fragments_kJ_per_mol": 494, "their_relaxation_afterwards_kJ_per_mol": {"the rest": -21, "the ligand": 0}}, "ceilings_on_the_rate": {"method": "A rough ceiling, as no path was searched: the equilibrium constant, times the rate at which the two products would rejoin if every collision of hard spheres 5 Å across did so, and at most kT/h. A barrier to rejoining, a change of spin or the need to line up makes the real rate lower, perhaps by powers of ten. It's the forward rate alone, in the high-pressure limit, so a small molecule at a reactor's pressure can be far slower, and a surface far faster. The rates aren't checked against measurements, and an error of 10 kJ/mol changes one 8-fold at 300 °C. The methods share their entropies, whose error can be tenfold too, and isn't in the spread.", "200 °C": {"log10_of_the_rate_per_s": {"ωB97M-V": -31.9, "PBE0-D3(BJ)": -31.8, "r²SCAN-D4": -32.5, "ωB97M(2)": -32.9, "CCSD(T)": -32.3}, "spread_across_methods_in_powers_of_ten": 1.2, "in_ωB97M-V": {"set_by": "the products' parting", "ΔH_kJ_per_mol": 463, "log10_of_the_prefactor_of_exp(−ΔH/RT)_per_s": 19.2}}, "300 °C": {"log10_of_the_rate_per_s": {"ωB97M-V": -23.0, "PBE0-D3(BJ)": -22.9, "r²SCAN-D4": -23.6, "ωB97M(2)": -23.9, "CCSD(T)": -23.4}, "spread_across_methods_in_powers_of_ten": 1.0, "in_ωB97M-V": {"set_by": "the products' parting", "ΔH_kJ_per_mol": 462, "log10_of_the_prefactor_of_exp(−ΔH/RT)_per_s": 19.1}}, "400 °C": {"log10_of_the_rate_per_s": {"ωB97M-V": -16.8, "PBE0-D3(BJ)": -16.7, "r²SCAN-D4": -17.3, "ωB97M(2)": -17.5, "CCSD(T)": -17.1}, "spread_across_methods_in_powers_of_ten": 0.8, "in_ωB97M-V": {"set_by": "the products' parting", "ΔH_kJ_per_mol": 462, "log10_of_the_prefactor_of_exp(−ΔH/RT)_per_s": 19.0}}}, "species": [{"species": "W(NtBu)2(OH)2", "name": "bis(tert-butylimido)dihydroxotungsten", "formula": "C8H20N2O2W", "spin": "singlet", "starts_relaxed": {"by the learned potential": 48, "by DFT, until clearly higher": 2}, "in_PBE0-D3(BJ)": {"bonds_to_the_centre": [{"ligand": "NtBu", "count": 2, "distances_Å": {"W–N": 1.744}, "bond_order": 1.85, "relaxed_force_constant_N_per_m": 769, "ligand's_intrinsic_charge_e": -0.42}, {"ligand": "OH", "count": 2, "distances_Å": {"W–O": 1.907}, "bond_order": 0.84, "relaxed_force_constant_N_per_m": 391, "ligand's_intrinsic_charge_e": -0.4}], "angles_degrees": {"N–W–N": [112], "N–W–O": [107, 109], "O–W–O": [113]}, "centre's_charge_e": {"intrinsic": 1.65, "Bader": 2.69}, "dipole_moment_D": 1.33, "highest_filled_level_eV": -6.73, "orbital_gap_eV": 6.17, "zero_point_energy_kJ_per_mol": 736.8, "entropy_at_298_K_J_per_mol_K": 563, "strongest_harmonic_infrared_bands_[cm⁻¹,km/mol]": [[663, 238], [680, 255], [1308, 473], [3049, 143], [3922, 267]], "atoms_Å": "W 0.000 0.000 0.000; C -2.335 -0.565 -3.006; C -2.696 -0.046 -1.616; C -3.467 1.268 -1.734; C -3.538 -1.079 -0.870; N -1.485 0.208 -0.892; H -1.717 0.162 -3.534; H -1.774 -1.498 -2.929; H -3.238 -0.749 -3.593; H -2.864 2.016 -2.249; H -3.720 1.651 -0.744; H -4.393 1.119 -2.294; H -2.996 -2.022 -0.785; H -4.475 -1.265 -1.398; H -3.770 -0.726 0.136; C 1.530 -3.659 0.980; C 0.202 -3.099 0.474; C -0.912 -3.424 1.468; C -0.124 -3.688 -0.897; N 0.325 -1.674 0.368; H 1.778 -3.227 1.951; H 1.473 -4.744 1.084; H 2.335 -3.420 0.282; H -0.689 -2.988 2.442; H -1.862 -3.017 1.121; H -1.017 -4.505 1.584; H -1.068 -3.288 -1.268; H -0.207 -4.775 -0.838; H 0.659 -3.437 -1.614; O -0.147 0.920 1.664; H -0.811 1.603 1.759; O 1.407 0.671 -1.098; H 2.241 0.202 -1.121"}}, {"species": "W(NtBu)2(OH)", "name": "bis(tert-butylimido)(hydroxo)tungsten", "formula": "C8H19N2OW", "spin": "doublet", "⟨S²⟩_in_ωB97M-V": 0.759, "starts_relaxed": {"by the learned potential": 56, "by DFT, until clearly higher": 2}, "in_PBE0-D3(BJ)": {"bonds_to_the_centre": [{"ligand": "NtBu", "count": 2, "distances_Å": {"W–N": 1.749}, "bond_order": 1.87, "relaxed_force_constant_N_per_m": 750, "ligand's_intrinsic_charge_e": -0.43}, {"ligand": "OH", "count": 1, "distances_Å": {"W–O": 1.91}, "bond_order": 0.82, "relaxed_force_constant_N_per_m": 366, "ligand's_intrinsic_charge_e": -0.43}], "angles_degrees": {"N–W–N": [115], "N–W–O": [119, 121]}, "centre's_charge_e": {"intrinsic": 1.29, "Bader": 2.16}, "centre's_intrinsic_spin_population": 1.13, "dipole_moment_D": 1.21, "highest_filled_level_eV": -6.24, "orbital_gap_eV": 3.89, "zero_point_energy_kJ_per_mol": 698.8, "entropy_at_298_K_J_per_mol_K": 556, "strongest_harmonic_infrared_bands_[cm⁻¹,km/mol]": [[570, 126], [1305, 420], [3048, 121], [3133, 236], [3936, 173]], "atoms_Å": "W 0.000 0.000 0.000; C 3.157 1.190 -1.809; C 2.899 -0.201 -1.236; C 3.062 -1.256 -2.329; C 3.868 -0.484 -0.089; N 1.563 -0.288 -0.729; H 3.038 1.947 -1.032; H 2.448 1.407 -2.610; H 4.169 1.263 -2.212; H 2.872 -2.252 -1.926; H 4.074 -1.229 -2.737; H 2.356 -1.074 -3.141; H 3.744 0.256 0.703; H 4.900 -0.444 -0.444; H 3.680 -1.473 0.332; C 0.826 3.507 1.160; C -0.332 3.117 0.244; C -0.091 3.653 -1.166; C -1.646 3.667 0.797; N -0.414 1.686 0.196; H 1.765 3.108 0.774; H 0.908 4.594 1.226; H 0.669 3.109 2.163; H 0.844 3.259 -1.566; H -0.036 4.744 -1.156; H -0.902 3.352 -1.830; H -2.480 3.369 0.160; H -1.617 4.758 0.843; H -1.826 3.281 1.801; O -0.716 -1.320 1.181; H -1.343 -1.169 1.887"}}, {"species": "OH", "name": "hydroxyl radical", "formula": "HO", "smiles": "[OH]", "spin": "doublet", "⟨S²⟩_in_ωB97M-V": 0.753}], "run_times": ["search over shapes, conformers and spins, with the learned potential OrbMol-v2, 3 runs (2 to 33 atoms): 14 to 448 s each on 4 vCPUs (AMD EPYC, Intel Xeon).", "PBE0-D3(BJ) relaxations and vibrations, in the DFT code, 2 runs (31 to 33 atoms): 547 to 1,571 s each on 16 vCPUs (AMD EPYC, Intel Xeon).", "single points in four functionals, with PBE0's charges and bond orders, in the DFT code, 2 runs (31 to 33 atoms): 259 to 283 s each on 16 vCPUs (AMD EPYC).", "PBE0-D3(BJ) relaxations and vibrations, in the DFT code (2 atoms): 5 s on 4 vCPUs (AMD EPYC).", "single points in four functionals, with PBE0's charges and bond orders, in the DFT code (2 atoms): 8 s on 4 vCPUs (AMD EPYC).", "PBE0 single points without and with spin–orbit coupling, in the DFT code, 2 runs (31 to 33 atoms): 39 to 203 s each on 16 vCPUs (AMD EPYC, Intel Xeon).", "CCSD(T) in a triple-zeta basis, and MP2 in a quadruple-zeta one, in the DFT code, 2 runs (31 to 33 atoms): 79 to 508 s each on one H200.", "PBE0 single points without and with spin–orbit coupling, in the DFT code (2 atoms): 4 s on 4 vCPUs (AMD EPYC).", "CCSD(T) in a triple-zeta basis, and MP2 in a quadruple-zeta one, in the DFT code (2 atoms): 3 s on 4 vCPUs (AMD EPYC).", "PBE0-D3(BJ) single points of the two unrelaxed fragments, in the DFT code (31 atoms): 49 s on 8 vCPUs (AMD EPYC)."]}